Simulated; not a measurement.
{"formula": "Y6Ir2AuTe3", "space_group": "C2/m", "property": "electric field gradients and quadrupole couplings", "method": {"name": "r²SCAN+rVV10", "program": "dft", "known_error": "These runs use's own PAW data, which differ from the ground state's."}, "notes": ["The gradients are for atoms at rest. Vzz is the tensor's principal value of largest size. A coupling is the size of eQVzz/h, for the isotope's tabulated quadrupole moment Q (Stone, IAEA, INDC(NDS)-0833, 2021). A site's number counts its element's sites in the structure's order.", "Spin–orbit coupling is left out, which can move the gradients at and beside Ir, Au and Te. In our tests it moved some heavy elements' by next to nothing, and Bi's in Bi₂Se₃ by over half."], "caution": "Some of these results are doubtful; see the notes after them.", "values": {"sites": {"Y1": {"Vzz_1e21_V_per_m2": -3.6, "asymmetry": 0.51}, "Y2": {"Vzz_1e21_V_per_m2": -3.26, "asymmetry": 0.56}, "Ir": {"Vzz_1e21_V_per_m2": 7.38, "asymmetry": 0.11, "isotope": "191Ir", "quadrupole_coupling_size_MHz": 146, "highest_NQR_line_MHz": 72.9}, "Au": {"Vzz_1e21_V_per_m2": 22.3, "asymmetry": 0.08, "Vzz_axis": "at 54° to its shortest bond (to Y)", "isotope": "197Au", "quadrupole_coupling_size_MHz": 295, "highest_NQR_line_MHz": 147}, "Te1": {"Vzz_1e21_V_per_m2": 8.48, "asymmetry": 0.75}, "Te2": {"Vzz_1e21_V_per_m2": 8.24, "asymmetry": 0.33}}}, "structure": {"cell": {"a": 7.186, "b": 12.437, "c": 7.597, "beta": 108.3}, "sites": [["Y", "4i", 0.2847, 0, 0.7919], ["Y", "8j", 0.2486, 0.1772, 0.2131], ["Ir", "4g", 0, 0.3322, 0], ["Au", "2a", 0, 0, 0], ["Te", "2d", 0, 0.5, 0.5], ["Te", "4h", 0, 0.16, 0.5]], "relaxed_in": "r²SCAN+rVV10", "starting_structure": "a calculated one from the Alexandria database"}, "ground_state": {"method": "r²SCAN+rVV10", "program": "dft", "energy_above_hull_meV_per_atom": 72, "magnetic_order": "none"}, "notes_on_the_results": {"notes": ["By Löwdin's projections in the DFT code, Au's d orbitals hold 9.65 electrons, and dxy + dx²−y² − (dxz + dyz)/2 − dz² is −0.02, with z along the axis of Vzz. These counts move charge from anions to cations, so they compare only between sites with like neighbours, and to about 0.03 electron. A positive imbalance makes Vzz more positive, but uneven p orbitals, which aren't counted, often outweigh it.", "The gradient at Au is less sure than the known error says. Those of linear gold(I) were 11 to 38% too small, and those of square-planar gold(III) up to 1.9 mm/s off, most of all where the measured one is near zero.", "The gradient at Ir is less sure than the known error says.", "At Y1, Y2, Ir, Te1 and Te2, a coarser mesh of k-points may change the gradient by up to a quarter, or by 0.04 × 10²¹ V/m² where it is small."]}, "run_times": {"this_property": ["r²SCAN+rVV10 single point with electric field gradients (12 atoms, 648 k-points): 67 s on 16 vCPUs (Intel Xeon).", "r²SCAN+rVV10 single point with electric field gradients on a coarser k-mesh as a check (12 atoms, 294 k-points): 82 s on 4 vCPUs (Intel Xeon).", "r²SCAN+rVV10 single point (12 atoms, 294 k-points): 25 s on 16 vCPUs (AMD EPYC).", "Together these used 30 vCPU-minutes."]}}